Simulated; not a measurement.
{"formula": "Sr6ZrO8", "space_group": "Fm-3m", "property": "surface energy and band edges", "of": {"face": "(2 1 0)", "terminations": ["O, with 2 Sr (out of Sr2ZrO2) at 0.35 Å and O at 0.71 Å beneath it as cut", "ZrO2 (out of Sr2ZrO2), with O at 0.96 Å beneath it as cut"]}, "method": {"name": "r²SCAN on a slab, with HSE06 for the band edges that are marked so", "program": "dft", "known_error": "In our tests on ten faces, ionisation energies were on average 0.4 eV off in HSE06 and 0.8 in r²SCAN, and up to 1.1 and 1.7 too low (MgO), and seven faces' affinities 0.3 and 0.4 eV off on average, and up to 0.9 and 1.2; the surface energy is untested."}, "notes": ["The band edges are the crystal's own, and leave out the face's states in the gap, which either side may hold.", "The cut isn't flat, but goes round some atoms.", "The cut breaks 15.6 Sr–O (2.54 to 2.57 Å) and 2.6 Zr–O (2.14 Å) bonds per nm², for the two new faces together.", "The slab's two sides differ, so its energy and stress are their means, and any pair of numbers is in the order of the terminations.", "The slab is bare and stoichiometric. A learned potential (PET-OMat) chose its cut and starting positions, from which r²SCAN relaxed it, with its middle held. A reconstruction may have been missed.", "The remaining notes are on the crystal's structure and ground state.", "The gap in r²SCAN is typically 20 to 30% too narrow, by our tests."], "caution": "Some of these results are doubtful; see the notes after them.", "structure": {"cell": {"a": 10.145}, "sites": [["Sr", "24d", 0, 0.25, 0.25], ["Zr", "4a", 0, 0, 0], ["O", "8c", 0.25, 0.25, 0.25], ["O", "24e", 0.211, 0, 0]], "relaxed_in": "r²SCAN", "starting_structure": "a calculated one from the Alexandria database", "slab": {"atoms": 120, "thickness_A": 18.1, "surface_cell": {"a": 10.15, "b": 12.43, "gamma": 114.1}}}, "values": {"mean_surface_energy_J_per_m2": 1.08, "ionisation_energy_eV": [4.16, 5.03], "electron_affinity_eV": [-0.17, 0.71], "ionisation_energy_hse06_eV": [4.81, 5.7], "electron_affinity_hse06_eV": [-0.49, 0.4], "filled_surface_states_above_valence_top_eV": 0.83, "empty_surface_states_below_conduction_bottom_eV": 1.12, "mean_tensile_surface_stress_averaged_over_directions_N_per_m": 0.5, "outer_atoms_move_out_from_slab_middle_A": [{"O": -0.18}, {"Zr": -0.33, "O": 0.03}]}, "ground_state": {"method": "r²SCAN", "program": "dft", "energy_above_hull_meV_per_atom": 19, "magnetic_order": "none"}, "notes_on_the_results": {"notes": ["The lowest of the face's empty states lies only 0.95 eV under the lower of the two vacuum levels. If it's on that side, it may reach well outside the face.", "Another cut of this face gives 1.04 J/m², as the mean of its two sides."]}, "run_times": {"this_property": ["The learned potential PET-OMat, first guess at the structure, which DFT may not use (15 atoms): 10 s on 4 vCPUs (AMD EPYC).", "The learned potential PET-OMat, screening and relaxations of candidate slabs, 2 runs (at most 128 atoms): 43 s (1 face) and 2.0 min (7 faces) on 16 vCPUs (Intel Xeon).", "r²SCAN single point, 10 runs (cell with vacuum): from 10 s (60 atoms, 9 k-points) to 68 s (120 atoms, 4 k-points) on 16 vCPUs (AMD EPYC), summing to 5.8 min.", "r²SCAN single point, 4 runs: from 8 s (15 atoms, 45 k-points) to 33 s (45 atoms, 9 k-points, cell with vacuum) on 4 vCPUs (AMD EPYC), summing to 91 s.", "r²SCAN relaxation in a fixed cell, 6 runs (cell with vacuum): from 21 s (45 atoms, 9 k-points, 6 steps) to 1.8 min (120 atoms, 4 k-points, 6 steps) on 16 vCPUs (AMD EPYC), summing to 5.5 min.", "r²SCAN single point with band energies, 3 runs (bands at 10 k-points, cell with vacuum): from 24 s (60 atoms, 9 k-points) to 4.7 min (120 atoms, 4 k-points) on 16 vCPUs (AMD EPYC), summing to 7.7 min.", "r²SCAN single point with band energies (15 atoms, 3×3×3 k-mesh, bands at 1 k-point): 6 s on 4 vCPUs (AMD EPYC).", "HSE06 single point with band energies (15 atoms, 3×3×3 k-mesh, bands at 1 k-point): 13 s on 16 vCPUs (AMD EPYC).", "HSE06 single point, 3 runs (cell with vacuum): from 6.1 min (45 atoms, 4 k-points) to 18 min (75 atoms, 2 k-points) on 16 vCPUs (AMD EPYC), summing to 41 min.", "Together these used 17 vCPU-hours.", "These runs were for 3 cuts of its faces together."]}}